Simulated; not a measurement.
{"step": "MoI4* + SiI3* → MoI3* + SiI4*", "face": "Mo₃Si(110)", "about": "Part of a network of reactions for the thermal atomic layer deposition of Mo3Si on itself. The slab was cut from the crystal at rev-vdW-DF2's lattice (a = 4.891 Å), and is 6.7 Å thick, with its lowest 44% of atoms held and Si outermost. In rev-vdW-DF2 it had the lowest surface energy of 15 endings of 5 low-index faces that aren't polar, each in its smallest cell, at chemical potentials midway between those of the film's equilibria with its two neighbouring solids. In rev-vdW-DF2's tests of this slab with Cl, CO and an adatom, a finer k-mesh than the energies' moved an energy of adsorption by up to 0.008 eV (0.5%), a wider cell (where the site was the same) by 0.005 eV (0.3%), and more held layers by 0.05 eV (3.1%), where the percentages are of those energies' mean size.", "method": "Plane-wave PAW DFT in our DFT code. rev-vdW-DF2 made the structures and vibrations, from starts that learned potentials proposed, and r²SCAN+rVV10, optB88-vdW and RPBE are single points on those structures. optB88-vdW is close kin to rev-vdW-DF2, so their agreement shows little, and RPBE has no dispersion, so it binds large fragments too weakly. A star marks what is adsorbed. Each fragment is alone in its cell on a clean face, where a film that grows is crowded and rough. Energies are electronic, with no zero-point energy unless they say so. The slab is Mo48Si24, with its lowest 32 atoms held, in a cell of 1.35 nm² by 25 Å, with a dipole correction. Its k-mesh is 2×2 shifted for structures and 3×3 shifted for energies, which are extrapolated from a Gaussian smearing of 0.2 eV. Each energy had a search for lower electronic states. rev-vdW-DF2's also tested for a magnet, and the other methods have spin only where it found one. Wavenumbers are with the slab held still, so by the reduced mass the stretch of a bond to one of its atoms is too low, by up to about half where that atom is much the lighter. Reactants and products are each at their lowest found, and apart, from runs that aren't among those timed here. For a metal complex that any cycle doses, a whole silane, H2, O2, O3 and N2O, that is only among the forms in which it lands from the gas. Atoms count as bonded within 1.22 times the sum of their covalent radii plus 0.1 Å, and hollows of different stacking aren't told apart.", "search": "The learned potential PET-MAD began 18 scans and 40 guesses with the bonds half made, and refined the lowest, which it also tried at 24 other places. Another learned potential climbed from 32 copies of the lowest tops. DFT tried 2 of the lowest paths, and a lower one may exist. Moves between sites and conformers are taken to be faster than the step. One calculator jumped between all these structures, which is the likely cause of any warning on its trajectory's energy.", "known_errors": ["Against 15 barriers of small molecules on Ru, Rh, Ir and NiAl, derived from measurements (three are those of functionals that match molecular beams, one of them RPBE), the mean absolute error was 0.41 eV (46% of the mean size) in rev-vdW-DF2, 0.50 (55%) in r²SCAN+rVV10, 0.35 (39%) in optB88-vdW and 0.16 (18%) in RPBE. On average rev-vdW-DF2 put the 7 from the gas 0.56 eV (77%) too low, the 5 splittings on the surface 0.29 eV (31%) too low and the 3 recombinations 0.28 eV (22%) too high. In rev-vdW-DF2, 29 differences between them of over 0.2 eV (0.87 on average) were 58% off, and 86% had the right sign. So rev-vdW-DF2 missed our pass mark (0.2 eV and 25%, with differences under 50% off and 85% right in sign). RPBE met it. Trends between faces are barely tested. No measured case had a halogen, a precursor or a large ligand, or was on Mo or a silicide.", "In all 26 whole reactions that were checked against tabulated enthalpies (of metal halides, carbonyls and RuO₄), all four methods put the way from the gaseous precursor to the film too far uphill, by a mean 1.6 to 1.9 eV a molecule (47% to 57% of the mean size). Their spread doesn't show this error, and how it's shared among the steps is unknown.", "A random 162 steps were searched again on PET-MAD alone, about three times as hard and from another seed. In rev-vdW-DF2 its top was over 0.1 eV lower (about 14% of a typical barrier) in 24, and that much higher in 11. Only 10 of the lower ones were converged saddles that lead to the products, and those were at most 0.5 eV lower.", "As a test of the program alone, VASP made r²SCAN+rVV10 single points on the same structures for 1099 steps of smaller fragments without spin. Its barriers differed from our DFT code's by a mean 0.004 eV (0.6% of their mean size), and by at most 0.03."], "outcome": "The top is a saddle that was converged on DFT's forces, with a negative curvature along its mode. DFT relaxations from its two sides gave the structures before and after it. Those could stop at 0.05 eV/Å, so either may be a shelf and no true minimum.", "top_above_the_reactants_eV": {"rev-vdW-DF2": 0.91, "r²SCAN+rVV10": 0.87, "optB88-vdW": 0.86, "RPBE": 1.26, "range": "0.40 eV, 41% of their mean size (0.05 eV without RPBE)"}, "reaction_energy_eV": {"rev-vdW-DF2": -0.31, "r²SCAN+rVV10": -0.32, "optB88-vdW": -0.25, "RPBE": -0.15, "range": "0.17 eV, 66% of their mean size (0.07 eV without RPBE)", "signs": "agree"}, "rates": {"about": "By transition-state theory, at kT/h over the highest in free energy of the top and the two sides, with no tunnelling, diffusion or count of equivalent paths. Where two fragments meet, a constant is per site, and is to be multiplied by both coverages. The adsorbate's atoms vibrate harmonically on a rigid slab, with imaginary modes and those under 50 cm⁻¹ raised to that, which understates the entropy of what is loosely bound.", "°C": [200, 300, 400], "forward": {"rev-vdW-DF2_zero_point_change_to_the_top_eV": -0.01, "rev-vdW-DF2_prefactor_over_the_top_at_300_°C_per_s": "4.6e+12", "log10_rate_constant_per_s": {"rev-vdW-DF2": [3.0, 4.7, 5.9], "r²SCAN+rVV10": [3.4, 5.0, 6.2], "optB88-vdW": [3.6, 5.2, 6.3], "RPBE": [-0.7, 1.7, 3.3], "range": [4.3, 3.5, 3.0], "range_without_RPBE": [0.6, 0.5, 0.4]}}, "backward": {"rev-vdW-DF2_zero_point_change_to_the_top_eV": 0.0, "rev-vdW-DF2_prefactor_over_the_top_at_300_°C_per_s": "3.2e+12", "log10_rate_constant_per_s": {"rev-vdW-DF2": [-0.5, 1.8, 3.4], "r²SCAN+rVV10": [-0.1, 2.1, 3.6], "optB88-vdW": [0.8, 2.8, 4.3], "RPBE": [-2.5, 0.1, 2.0], "range": [3.3, 2.7, 2.3], "range_without_RPBE": [1.3, 1.0, 0.9]}}}, "in_rev-vdW-DF2": {"apart": {"MoI4*": "Mo to 1 Mo and 1 Si; I to 1 Si (×2); I to 1 Mo (×2)", "SiI3*": "Si to 1 Mo; I to 1 Mo (×2)", "MoI3*": "Mo to 3 Mo and 2 Si; I to 1 Mo and 1 Si; I to 1 Mo (×2)", "SiI4*": "I to 1 Mo (×3); Si to 1 Si"}, "along_the_path": {"before": {"eV_against_the_top_on_the_structures_mesh": -0.29, "parting_Mo1–I5_Å": 2.87, "forming_I5–Si7_Å": 5.67, "bonded": "Mo to 1 Mo and 1 Si; I to 1 Mo (×4); I to 1 Si (×2); Si to 1 Si"}, "top": {"eV_against_the_top_on_the_structures_mesh": 0.0, "parting_Mo1–I5_Å": 3.33, "forming_I5–Si7_Å": 3.85, "bonded": "Mo to 2 Mo and 2 Si; I to 1 Mo and 1 Si (×2); I to 1 Mo (×3); Si to 1 Si"}, "after": {"eV_against_the_top_on_the_structures_mesh": -0.48, "parting_Mo1–I5_Å": 4.96, "forming_I5–Si7_Å": 2.75, "bonded": "Mo to 3 Mo and 1 Si; I to 1 Mo (×5); Si to 1 Si"}}, "at_the_top": {"bonds_to_the_slab_Å": {"Mo1–Mo(s)": [2.52, 3.02], "Mo1–Si(s)": [2.57, 2.87], "I2–Mo(s)": [2.98], "I2–Si(s)": [3.06], "I3–Mo(s)": [2.97], "I5–Si(s)": [2.65], "I5–Mo(s)": [3.13], "I6–Mo(s)": [2.96], "Si7–Si(s)": [2.42], "I8–Mo(s)": [2.92]}, "own_bonds_Å": {"Mo1–I2": 2.88, "Mo1–I3": 2.77, "Mo1–I4": 2.69, "Mo1–I5": 3.33, "I6–Si7": 2.59, "Si7–I8": 2.57, "Si7–I9": 2.52}, "bader_charge_e": -1.02, "bader_charges_e": {"Mo1": 0.6, "I2": -0.32, "I3": -0.34, "I4": -0.38, "I5": -0.33, "I6": -0.33, "Si7": 0.78, "I8": -0.33, "I9": -0.38}, "work_function_eV": {"clean": 4.7, "with_it": 4.81}, "d_band_centre_of_the_bonded_atoms_when_clean_eV": -0.28, "largest_move_of_a_slab_atom_Å": 0.15, "wavenumbers_cm-1": "31i 24 25 28 35 39 41 48 49 64 65 70 72 76 81 83 87 88 100 106 119 140 182 218 277 286 347", "structure_Å": "Mo1 0.00 0.00 1.70; I2 2.74 -0.52 2.41; I3 -0.19 2.70 2.25; I4 -0.49 -2.34 2.94; I5 -3.24 0.47 2.28; I6 -4.49 4.77 2.50; Si7 -6.25 2.87 2.44; I8 -8.42 4.25 2.37; I9 -6.15 1.68 4.66; Mo(s) 0.09 -1.17 -0.53; Mo(s) -0.70 1.89 -0.56; Si(s) -2.26 -0.37 -0.03; Si(s) 1.64 1.00 -0.01; Mo(s) 3.24 -1.00 -0.50; Mo(s) -3.85 1.59 -0.58; Mo(s) -4.72 4.68 -0.45; Si(s) -6.23 2.43 0.07; Mo(s) -7.91 4.44 -0.49"}}, "run_times": ["a search for a fragment's poses with the learned potential PET-MAD (77 atoms): 447 s on 16 vCPUs (AMD EPYC).", "a search for a step's saddles with the learned potential PET-MAD (81 atoms): 1,760 s on 16 vCPUs (AMD EPYC).", "rev-vdW-DF2 search for a saddle and its ends in our DFT code, with the learned potential PET-MAD choosing the steps (81 atoms): 1,241 s on 16 vCPUs (AMD EPYC).", "rev-vdW-DF2 relaxation of a slab in our DFT code (72 atoms): 31 s on 16 vCPUs (AMD EPYC).", "rev-vdW-DF2 single point on a slab in our DFT code, with a search for lower electronic states, 3 runs (72 to 81 atoms): 15 to 483 s each on 16 vCPUs (AMD EPYC).", "r²SCAN+rVV10 single point on a slab in our DFT code, with a search for lower electronic states, 2 runs (72 to 81 atoms): 108 to 304 s each on 16 vCPUs (AMD EPYC).", "optB88-vdW single point on a slab in our DFT code, with a search for lower electronic states, 2 runs (72 to 81 atoms): 43 to 100 s each on 16 vCPUs (AMD EPYC).", "RPBE single point on a slab in our DFT code, with a search for lower electronic states, 2 runs (72 to 81 atoms): 35 to 124 s each on 16 vCPUs (AMD EPYC, Intel Xeon).", "searches for saddles and their ends with a learned potential, and not DFT (81 atoms): 37 s on one shared H100.", "rev-vdW-DF2 force constants of an adsorbate by finite differences in our DFT code, 2 runs (81 atoms): 729 to 831 s each on 16 vCPUs (AMD EPYC, Intel Xeon)."]}